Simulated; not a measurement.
{"material": "K(110) on Re-ended ReB₂(0001) (rhenium diboride structure)", "family": "metal films on borides", "design": {"metal": "K(110)", "substrate": "ReB2(0001):Re"}, "interface": "K(110) on Re-ended ReB₂(0001) (rhenium diboride structure)", "metal_structure": "bcc", "model": "A clean film on a clean face, at 0 K. It is strained to a common cell with at least six of its atoms to a layer, and never to a smaller one or a multiple of that, even where the two lattices match, so it usually meets the face at many different sites. The work of adhesion is the work to part them, or twice the metal's surface energy if that is less. The contact angle follows from it by the Young–Dupré equation.", "method": "r²SCAN+rVV10 with PAW at 450 eV, in the DFT code. The learned potential PET-MAD searched for the face's reconstruction and the film's placing, and DFT relaxed the lowest that it found, with the ceramic's lower half held and the film's outer layers rigid. There is no dipole correction. Each material's crystal and surface energy, and an insulator's band edges, were calculated once beforehand, and aren't among this design's timed runs.", "check_against_measurements": {"summary": "The work of adhesion was compared with published wetting, mostly read at second hand (Samsonov 1973, Passerone 2006 and 2007, and others). Nearly all is of liquid drops, whose works were divided by 0.78, the median ratio of the liquids' measured tensions to the calculated surface energies. On 18 pairs, changes were 1.21 J/m² off, against 1.36 for predicting none. All 18 were calculated to wet fully, though 13 were measured at over 90°, perhaps on oxidised faces. Each value is then twice the metal's surface energy, whatever the substrate. With one disputed pair, Cu on TiB₂, the method is no better than predicting no change. The height is unchecked. Those pairs are all on TiB₂, ZrB₂ and HfB₂, so the other borides are unchecked, as are films of Sb, Bi and compounds.", "properties": {"work of adhesion": {"bar": "missed, with an error in a change of 1.21 J/m² where at most 0.45 was allowed, and 55% of signs right where 80% were needed", "least_change_taken_as_resolved": "1.3 J/m²"}}}, "known_limit": "The work to part is the strained film's, while the metal's surface energy is the unstrained one. The contact angle, the cap on the work of adhesion and any interface energy therefore mix the two, and may be biased where the strain changes the film's area by over 5%, as it does in this cell. The size of that bias wasn't calculated.", "warnings": ["This face's ending names its highest atoms, or an ionic crystal's highest cation, which needn't make up its whole outer plane."], "work_of_adhesion_J_per_m2": 0.26, "work_to_part_J_per_m2": 1.14, "work_to_part_before_sides_relax_J_per_m2": 1.15, "work_to_part_by_PET_MAD_J_per_m2": 1.23, "given_back_as_sides_relax_J_per_m2": {"film": 0.01, "ceramic": 0.01}, "contact_angle_degrees": 0, "metal_surface_energy_J_per_m2": 0.13, "ceramic_surface_energy_mean_of_both_faces_J_per_m2": 4.27, "first_layer_above_highest_ceramic_atom_angstrom": 3.12, "first_layer_to_nearest_ceramic_atom": {"K–Re": {"least_angstrom": 3.19, "mean_angstrom": 3.37, "film_atoms": 6, "film_atoms_near_the_least": 6, "near_means_within_angstrom": 0.35}, "K–B": {"least_angstrom": 4.53, "mean_angstrom": 4.68, "film_atoms": 6, "film_atoms_near_the_least": 6, "near_means_within_angstrom": 0.35}}, "in_the_top_angstrom_of_a_cell_of_the_bare_face": "1 Re", "area_angstrom2": 109.0, "film_principal_strains": [-0.0339, -0.0535], "angle_as_laid_between_film_shortest_in_plane_bond_and_face_shortest_repeat_degrees": 0.0, "k_mesh": [3, 2, 1], "crystals": ["ReB₂ is indexed in P63/mmc, with a = 2.897 Å, c = 7.457 Å, as DFT relaxed it. It started from the Crystallography Open Database's entry 2310090, which PET-MAD relaxed first."], "structure_relaxed_by_PET_MAD": {"cell_angstrom": [[4.346, 7.527, 0.0], [-13.038, 2.509, 0.0], [0.0, 0.0, 38.557]], "elements": ["Re", "Re", "Re", "Re", "Re", "Re", "Re", "Re", "Re", "Re", "Re", "Re", "Re", "Re", "Re", "B", "B", "B", "B", "B", "B", "B", "B", "B", "B", "B", "B", "B", "B", "B", "B", "B", "B", "B", "B", "B", "B", "B", "B", "B", "B", "B", "B", "B", "B", "Re", "Re", "Re", "Re", "Re", "Re", "Re", "Re", "Re", "Re", "Re", "Re", "Re", "Re", "Re", "B", "B", "B", "B", "B", "B", "B", "B", "B", "B", "B", "B", "B", "B", "B", "B", "B", "B", "B", "B", "B", "B", "B", "B", "B", "B", "B", "B", "B", "B", "Re", "Re", "Re", "Re", "Re", "Re", "Re", "Re", "Re", "Re", "Re", "Re", "Re", "Re", "Re", "B", "B", "B", "B", "B", "B", "B", "B", "B", "B", "B", "B", "B", "B", "B", "B", "B", "B", "B", "B", "B", "B", "B", "B", "B", "B", "B", "B", "B", "B", "Re", "Re", "Re", "Re", "Re", "Re", "Re", "Re", "Re", "Re", "Re", "Re", "Re", "Re", "Re", "B", "B", "B", "B", "B", "B", "B", "B", "B", "B", "B", "B", "B", "B", "B", "B", "B", "B", "B", "B", "B", "B", "B", "B", "B", "B", "B", "B", "B", "B", "K", "K", "K", "K", "K", "K", "K", "K", "K", "K", "K", "K", "K", "K", "K", "K", "K", "K", "K", "K", "K", "K", "K", "K"], "positions_angstrom": [[-8.698, 6.689, 18.24], [-5.808, 6.695, 18.27], [-2.883, 6.697, 18.268], [-0.005, 6.707, 18.263], [-10.138, 4.197, 18.262], [-7.243, 4.173, 18.27], [-4.351, 4.158, 18.261], [-1.468, 4.166, 18.267], [1.468, 4.164, 18.257], [-7.265, 9.183, 18.263], [-8.68, 1.652, 18.267], [-5.79, 1.665, 18.239], [-2.917, 1.674, 18.257], [0.015, 1.674, 18.27], [2.899, 6.665, 18.265], [-10.142, 5.848, 16.842], [-7.241, 5.845, 16.858], [-4.346, 5.851, 16.875], [-1.447, 5.848, 16.862], [-11.586, 3.339, 16.864], [-8.692, 3.338, 16.864], [-5.8, 3.345, 16.85], [-2.9, 3.341, 16.852], [-0.003, 3.344, 16.865], [-8.696, 8.362, 16.845], [-5.797, 8.362, 16.862], [-2.9, 8.357, 16.849], [0.002, 8.358, 16.844], [-1.448, 0.831, 16.876], [1.443, 5.848, 16.862], [-8.692, 6.687, 16.121], [-5.794, 6.687, 16.14], [-2.898, 6.685, 16.138], [-0.001, 6.685, 16.134], [-10.14, 4.175, 16.135], [-7.246, 4.178, 16.136], [-4.348, 4.181, 16.134], [-1.449, 4.178, 16.138], [1.445, 4.18, 16.132], [-7.243, 9.198, 16.135], [-8.694, 1.67, 16.137], [-5.796, 1.67, 16.12], [-2.895, 1.668, 16.132], [-0.001, 1.669, 16.141], [2.893, 6.689, 16.136], [-10.142, 5.851, 14.626], [-7.241, 5.851, 14.629], [-4.346, 5.853, 14.634], [-1.449, 5.851, 14.632], [-11.589, 3.343, 14.633], [-8.692, 3.342, 14.632], [-5.796, 3.345, 14.627], [-2.897, 3.344, 14.63], [-0.001, 3.342, 14.633], [-8.692, 8.363, 14.627], [-5.794, 8.361, 14.633], [-2.899, 8.36, 14.628], [0.002, 8.36, 14.626], [-1.448, 0.834, 14.634], [1.448, 5.852, 14.631], [-8.693, 6.689, 13.108], [-5.795, 6.689, 13.111], [-2.899, 6.688, 13.11], [-0.002, 6.688, 13.109], [-10.142, 4.179, 13.109], [-7.245, 4.18, 13.109], [-4.347, 4.18, 13.11], [-1.45, 4.18, 13.11], [1.446, 4.18, 13.109], [-7.244, 9.198, 13.11], [-8.694, 1.67, 13.11], [-5.796, 1.671, 13.108], [-2.898, 1.671, 13.109], [-0.001, 1.67, 13.111], [2.895, 6.689, 13.11], [-10.142, 5.853, 12.395], [-7.244, 5.853, 12.396], [-4.348, 5.854, 12.398], [-1.45, 5.853, 12.397], [-11.591, 3.344, 12.398], [-8.694, 3.344, 12.397], [-5.796, 3.345, 12.395], [-2.899, 3.344, 12.396], [-0.002, 3.344, 12.398], [-8.694, 8.363, 12.395], [-5.796, 8.362, 12.398], [-2.899, 8.362, 12.396], [-4.347, 0.835, 12.395], [-1.45, 0.835, 12.398], [1.447, 5.853, 12.397], [-8.692, 6.691, 10.878], [-5.794, 6.691, 10.878], [-2.897, 6.691, 10.878], [0.0, 6.691, 10.878], [-10.14, 4.182, 10.878], [-7.243, 4.182, 10.878], [-4.346, 4.182, 10.878], [-1.449, 4.182, 10.878], [1.449, 4.182, 10.878], [-7.243, 9.2, 10.878], [-8.692, 1.673, 10.878], [-5.794, 1.673, 10.878], [-2.897, 1.673, 10.878], [0.0, 1.673, 10.878], [2.897, 6.691, 10.878], [-10.14, 5.854, 9.368], [-7.243, 5.854, 9.368], [-4.346, 5.854, 9.368], [-1.448, 5.854, 9.368], [-11.589, 3.345, 9.368], [-8.691, 3.345, 9.368], [-5.794, 3.345, 9.368], [-2.897, 3.345, 9.368], [0.0, 3.345, 9.368], [-8.691, 8.363, 9.368], [-5.794, 8.363, 9.368], [-2.897, 8.363, 9.368], [0.0, 8.363, 9.368], [-1.448, 0.836, 9.368], [1.449, 5.854, 9.368], [-8.691, 6.69, 8.676], [-5.794, 6.69, 8.676], [-2.897, 6.69, 8.676], [0.0, 6.69, 8.676], [-10.14, 4.182, 8.676], [-7.243, 4.182, 8.676], [-4.345, 4.182, 8.676], [-1.448, 4.182, 8.676], [1.449, 4.182, 8.676], [-7.243, 9.2, 8.676], [-4.345, 9.2, 8.676], [-5.794, 1.672, 8.676], [-2.897, 1.672, 8.676], [0.0, 1.672, 8.676], [2.898, 6.69, 8.676], [-10.14, 5.854, 7.167], [-7.242, 5.854, 7.167], [-4.345, 5.854, 7.167], [-1.448, 5.854, 7.167], [-11.588, 3.345, 7.167], [-8.691, 3.345, 7.167], [-5.794, 3.345, 7.167], [-2.896, 3.345, 7.167], [0.001, 3.345, 7.167], [-8.691, 8.363, 7.167], [-5.794, 8.363, 7.167], [-2.896, 8.363, 7.167], [0.001, 8.363, 7.167], [-1.448, 0.836, 7.167], [1.45, 5.854, 7.167], [-10.139, 7.526, 5.5], [-7.242, 7.526, 5.5], [-4.345, 7.526, 5.5], [-1.448, 7.526, 5.5], [-11.588, 5.017, 5.5], [-8.691, 5.017, 5.5], [-5.794, 5.017, 5.5], [-2.896, 5.017, 5.5], [0.001, 5.017, 5.5], [-8.691, 10.036, 5.5], [-10.139, 2.508, 5.5], [-7.242, 2.508, 5.5], [-4.345, 2.508, 5.5], [-1.448, 2.508, 5.5], [1.45, 7.526, 5.5], [1.45, 4.181, 5.547], [-8.691, 6.69, 5.547], [-5.793, 6.69, 5.547], [-2.896, 6.69, 5.547], [0.001, 1.672, 5.547], [-10.139, 4.181, 5.547], [-7.242, 4.181, 5.547], [-4.345, 4.181, 5.547], [-1.448, 4.181, 5.547], [2.898, 6.69, 5.547], [-7.242, 9.199, 5.547], [-4.345, 9.199, 5.547], [-5.793, 1.672, 5.547], [-2.896, 1.672, 5.547], [0.001, 6.69, 5.547], [-1.722, 9.278, 21.343], [2.724, 8.462, 21.356], [-5.999, 10.084, 21.333], [0.142, 13.215, 21.36], [4.493, 12.426, 21.335], [-4.156, 13.945, 21.343], [-3.014, 11.584, 25.473], [1.338, 10.766, 25.43], [5.682, 9.948, 25.415], [-5.212, 7.833, 25.46], [-0.858, 7.008, 25.495], [3.484, 6.193, 25.467], [-1.936, 9.309, 29.308], [2.41, 8.473, 29.308], [-6.282, 10.146, 29.308], [0.237, 13.073, 29.308], [4.582, 12.237, 29.308], [-4.109, 13.909, 29.308], [-3.023, 11.609, 33.057], [1.323, 10.773, 33.057], [5.669, 9.937, 33.057], [-5.196, 7.846, 33.057], [-0.85, 7.009, 33.057], [3.496, 6.173, 33.057]]}, "structure_relaxed_by_DFT": {"cell_angstrom": [[4.346, 7.527, 0.0], [-13.038, 2.509, 0.0], [0.0, 0.0, 38.557]], "elements": ["Re", "Re", "Re", "Re", "Re", "Re", "Re", "Re", "Re", "Re", "Re", "Re", "Re", "Re", "Re", "B", "B", "B", "B", "B", "B", "B", "B", "B", "B", "B", "B", "B", "B", "B", "B", "B", "B", "B", "B", "B", "B", "B", "B", "B", "B", "B", "B", "B", "B", "Re", "Re", "Re", "Re", "Re", "Re", "Re", "Re", "Re", "Re", "Re", "Re", "Re", "Re", "Re", "B", "B", "B", "B", "B", "B", "B", "B", "B", "B", "B", "B", "B", "B", "B", "B", "B", "B", "B", "B", "B", "B", "B", "B", "B", "B", "B", "B", "B", "B", "Re", "Re", "Re", "Re", "Re", "Re", "Re", "Re", "Re", "Re", "Re", "Re", "Re", "Re", "Re", "B", "B", "B", "B", "B", "B", "B", "B", "B", "B", "B", "B", "B", "B", "B", "B", "B", "B", "B", "B", "B", "B", "B", "B", "B", "B", "B", "B", "B", "B", "Re", "Re", "Re", "Re", "Re", "Re", "Re", "Re", "Re", "Re", "Re", "Re", "Re", "Re", "Re", "B", "B", "B", "B", "B", "B", "B", "B", "B", "B", "B", "B", "B", "B", "B", "B", "B", "B", "B", "B", "B", "B", "B", "B", "B", "B", "B", "B", "B", "B", "K", "K", "K", "K", "K", "K", "K", "K", "K", "K", "K", "K", "K", "K", "K", "K", "K", "K", "K", "K", "K", "K", "K", "K"], "positions_angstrom": [[-8.698, 6.702, 18.234], [-5.804, 6.705, 18.261], [-2.881, 6.703, 18.255], [-0.0, 6.714, 18.256], [-10.136, 4.203, 18.254], [-7.239, 4.184, 18.266], [-4.347, 4.164, 18.251], [-1.469, 4.173, 18.256], [1.471, 4.171, 18.249], [-7.262, 9.189, 18.251], [-8.679, 1.66, 18.259], [-5.787, 1.669, 18.234], [-2.918, 1.687, 18.25], [0.016, 1.681, 18.259], [2.904, 6.674, 18.258], [-10.138, 5.853, 16.835], [-7.237, 5.852, 16.85], [-4.344, 5.857, 16.861], [-1.442, 5.851, 16.853], [-11.583, 3.345, 16.853], [-8.689, 3.343, 16.858], [-5.798, 3.351, 16.844], [-2.896, 3.348, 16.84], [-0.001, 3.351, 16.853], [-8.693, 8.37, 16.836], [-5.793, 8.369, 16.851], [-2.899, 8.363, 16.84], [0.006, 8.362, 16.836], [-1.446, 0.838, 16.861], [1.445, 5.855, 16.853], [-8.687, 6.691, 16.116], [-5.79, 6.692, 16.133], [-2.897, 6.687, 16.128], [0.002, 6.688, 16.128], [-10.137, 4.177, 16.127], [-7.244, 4.183, 16.133], [-4.346, 4.189, 16.126], [-1.444, 4.184, 16.129], [1.445, 4.186, 16.125], [-7.239, 9.205, 16.125], [-8.692, 1.676, 16.13], [-5.794, 1.675, 16.116], [-2.889, 1.672, 16.124], [0.0, 1.674, 16.134], [2.894, 6.698, 16.13], [-10.14, 5.855, 14.606], [-7.24, 5.854, 14.608], [-4.345, 5.856, 14.61], [-1.446, 5.854, 14.609], [-11.587, 3.346, 14.609], [-8.691, 3.346, 14.61], [-5.795, 3.349, 14.607], [-2.896, 3.347, 14.607], [-0.0, 3.347, 14.608], [-8.692, 8.367, 14.606], [-5.793, 8.366, 14.609], [-2.898, 8.364, 14.607], [0.002, 8.364, 14.606], [-1.446, 0.838, 14.609], [1.448, 5.856, 14.608], [-8.69, 6.694, 13.1], [-5.793, 6.694, 13.1], [-2.896, 6.693, 13.1], [0.001, 6.693, 13.1], [-10.139, 4.184, 13.1], [-7.243, 4.184, 13.1], [-4.345, 4.185, 13.1], [-1.448, 4.184, 13.1], [1.449, 4.184, 13.1], [-7.242, 9.203, 13.1], [-8.691, 1.675, 13.1], [-5.794, 1.675, 13.1], [-2.896, 1.676, 13.1], [0.001, 1.675, 13.1], [2.898, 6.694, 13.1], [-10.14, 5.857, 12.371], [-7.242, 5.857, 12.373], [-4.345, 5.857, 12.374], [-1.448, 5.857, 12.373], [-11.589, 3.348, 12.373], [-8.691, 3.348, 12.373], [-5.794, 3.348, 12.372], [-2.897, 3.348, 12.372], [0.0, 3.347, 12.373], [-8.691, 8.366, 12.372], [-5.794, 8.366, 12.373], [-2.897, 8.366, 12.372], [-4.345, 0.839, 12.371], [-1.448, 0.839, 12.374], [1.449, 5.857, 12.373], [-8.692, 6.691, 10.878], [-5.794, 6.691, 10.878], [-2.897, 6.691, 10.878], [0.0, 6.691, 10.878], [-10.14, 4.182, 10.878], [-7.243, 4.182, 10.878], [-4.346, 4.182, 10.878], [-1.449, 4.182, 10.878], [1.449, 4.182, 10.878], [-7.243, 9.2, 10.878], [-8.692, 1.673, 10.878], [-5.794, 1.673, 10.878], [-2.897, 1.673, 10.878], [0.0, 1.673, 10.878], [2.897, 6.691, 10.878], [-10.14, 5.854, 9.368], [-7.243, 5.854, 9.368], [-4.346, 5.854, 9.368], [-1.448, 5.854, 9.368], [-11.589, 3.345, 9.368], [-8.691, 3.345, 9.368], [-5.794, 3.345, 9.368], [-2.897, 3.345, 9.368], [0.0, 3.345, 9.368], [-8.691, 8.363, 9.368], [-5.794, 8.363, 9.368], [-2.897, 8.363, 9.368], [0.0, 8.363, 9.368], [-1.448, 0.836, 9.368], [1.449, 5.854, 9.368], [-8.691, 6.69, 8.676], [-5.794, 6.69, 8.676], [-2.897, 6.69, 8.676], [0.0, 6.69, 8.676], [-10.14, 4.182, 8.676], [-7.243, 4.182, 8.676], [-4.345, 4.182, 8.676], [-1.448, 4.182, 8.676], [1.449, 4.182, 8.676], [-7.243, 9.2, 8.676], [-4.345, 9.2, 8.676], [-5.794, 1.672, 8.676], [-2.897, 1.672, 8.676], [0.0, 1.672, 8.676], [2.898, 6.69, 8.676], [-10.14, 5.854, 7.167], [-7.242, 5.854, 7.167], [-4.345, 5.854, 7.167], [-1.448, 5.854, 7.167], [-11.588, 3.345, 7.167], [-8.691, 3.345, 7.167], [-5.794, 3.345, 7.167], [-2.896, 3.345, 7.167], [0.001, 3.345, 7.167], [-8.691, 8.363, 7.167], [-5.794, 8.363, 7.167], [-2.896, 8.363, 7.167], [0.001, 8.363, 7.167], [-1.448, 0.836, 7.167], [1.45, 5.854, 7.167], [-10.139, 7.526, 5.5], [-7.242, 7.526, 5.5], [-4.345, 7.526, 5.5], [-1.448, 7.526, 5.5], [-11.588, 5.017, 5.5], [-8.691, 5.017, 5.5], [-5.794, 5.017, 5.5], [-2.896, 5.017, 5.5], [0.001, 5.017, 5.5], [-8.691, 10.036, 5.5], [-10.139, 2.508, 5.5], [-7.242, 2.508, 5.5], [-4.345, 2.508, 5.5], [-1.448, 2.508, 5.5], [1.45, 7.526, 5.5], [1.45, 4.181, 5.547], [-8.691, 6.69, 5.547], [-5.793, 6.69, 5.547], [-2.896, 6.69, 5.547], [0.001, 1.672, 5.547], [-10.139, 4.181, 5.547], [-7.242, 4.181, 5.547], [-4.345, 4.181, 5.547], [-1.448, 4.181, 5.547], [2.898, 6.69, 5.547], [-7.242, 9.199, 5.547], [-4.345, 9.199, 5.547], [-5.793, 1.672, 5.547], [-2.896, 1.672, 5.547], [0.001, 6.69, 5.547], [-1.755, 9.354, 21.412], [2.665, 8.485, 21.385], [-6.089, 10.116, 21.372], [0.21, 13.19, 21.378], [4.538, 12.398, 21.362], [-4.124, 13.912, 21.398], [-3.021, 11.602, 25.462], [1.333, 10.775, 25.382], [5.678, 9.944, 25.42], [-5.201, 7.842, 25.414], [-0.846, 7.017, 25.445], [3.507, 6.175, 25.416], [-1.936, 9.309, 29.324], [2.41, 8.473, 29.324], [-6.282, 10.145, 29.324], [0.237, 13.073, 29.324], [4.583, 12.236, 29.324], [-4.109, 13.909, 29.324], [-3.023, 11.609, 33.072], [1.323, 10.773, 33.072], [5.669, 9.936, 33.072], [-5.196, 7.845, 33.072], [-0.85, 7.009, 33.072], [3.496, 6.173, 33.072]]}, "work_of_adhesion_is_capped": "The calculated work to part is larger than the metal's own work of cohesion, so the work of adhesion is the latter. The work to part is the interface's, and a margin of under about 0.1 J/m² doesn't settle which would break first.", "run_times": ["search of a film's placings with PET-MAD (204 atoms): 142 s on 16 vCPUs (AMD EPYC).", "r²SCAN+rVV10 relaxation of a slab, 5 runs (24 to 204 atoms): 29 to 593 s each on 16 vCPUs (Intel Xeon)."]}